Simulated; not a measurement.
{"reaction": "BiMe2(SMe) → BiMe2 + SMe", "what": "Loss of SMe from (methanethiolato)dimethylbismuth as a radical, in the gas", "ligands": {"Me": "methyl", "SMe": "methanethiolato"}, "about": "Each species is calculated as one uncharged molecule in vacuum, in its lowest form found, whatever its form in a real solid, liquid or vapour. Molecules are chosen to fill series, and some have never been made.", "series": ["Loss of SMe from MMe2(SMe) as a radical, in the gas", "Loss of X from BiMe2X as a radical, in the gas", "Loss of SMe from Bi(SMe)Z2 as a radical, in the gas"], "method": {"program": "The DFT code, in Gaussian basis sets, with all electrons and scalar relativity (X2C).", "structures": "Shapes, conformers and spins were searched with the learned potential OrbMol-v2. The lowest few of each spin were then relaxed in PBE0-D3(BJ), which also gave the harmonic vibrations. That used x2c-TZVPPall on C and H, and the energies' basis on other atoms.", "energies": "Single points on those structures, each with a search for lower electronic states, in x2c-TZVPPall (quadruple zeta from K on) with added diffuse functions, and with no counterpoise correction. Open shells are unrestricted, and so is a singlet where that lowers it. Each species has the spin that is lowest in ωB97M-V, which is the main method. ωB97M(2) is a double hybrid.", "CCSD(T)": "On restricted Hartree–Fock orbitals, in x2c-TZVPPall, plus MP2's change on going to x2c-QZVPPall with added diffuse functions. Hf to Hg instead have cc-pwCVTZ-PP and cc-pwCVQZ-PP, with core potentials. The valence is correlated, with any shells just under it, and the rest is frozen. It isn't extrapolated to a complete basis.", "thermal_terms": "An ideal gas at 1 bar, of rigid rotors with PBE0-D3(BJ)'s unscaled harmonic vibrations. The entropy of modes under about 100 cm⁻¹ is damped by Grimme's formula. Only one conformer counts, so entropies and free energies of floppy molecules are rough. All the methods share these terms, and the spin–orbit shift.", "charges_and_bond_orders": "Intrinsic charges and spin populations come from the DFT code's own form of intrinsic atomic orbitals, and bond orders are Wiberg–Mayer indices in similar orbitals.", "spin_orbit_coupling": "Its shift is that of self-consistent two-component PBE0, in a triple-zeta basis with spin–orbit core potentials on heavy atoms. A light degenerate radical has its first-order lowering instead, and a free F, Cl or Br atom has its hydride's shift plus that lowering (an atom's from the DFT code's built-in PBE atom)."}, "check_against_measurements": "This reaction counts as unchecked, as the check had too few cases like it. On 36 measured main-group bond enthalpies (nearly all to H, halogens or alkyls, and none of them to Ga or In), ωB97M-V is off by a mean of 10 kJ/mol (3.1%), and passes the marks that were set beforehand.", "check_of_the_search": "Of 139 random reactions that were searched again, with 2.5 times the effort and other random starts, 0 of 263 species and 2 of 32 saddles came out over 4 kJ/mol lower. The largest fall in a barrier was 41 kJ/mol (13%). The reaction enthalpies moved by a mean of 0.1 kJ/mol (0.04%). That leaves out 1 whose repeat hadn't ended.", "products_less_reactants": {"enthalpy_at_298_K_kJ_per_mol": {"ωB97M-V": 220.1, "PBE0-D3(BJ)": 223.3, "r²SCAN-D4": 216.7, "ωB97M(2)": 225.7, "CCSD(T)": 222.8}, "agreement": "The 5 values agree on its sign. They span 9 kJ/mol, or 4% of ωB97M-V's.", "its_parts_kJ_per_mol": {"ωB97M-V electronic energy": 239.9, "spin–orbit shift": -10.2, "PBE0-D3(BJ) zero-point energy": -10.6, "heating to 298 K": 1.1}, "PBE0-D3(BJ)_entropy_at_298_K_J_per_mol_K": 162, "ωB97M-V_Gibbs_energy_at_1_bar_kJ_per_mol": {"298 K": 172, "500 K": 138, "700 K": 104}, "D3(BJ)_dispersion's_part_of_PBE0's_value_kJ_per_mol": 14.0}, "the_broken_bond_in_PBE0-D3(BJ)": {"ligand": "SMe", "distances_Å": {"Bi–S": 2.518}, "bond_order": 0.93, "relaxed_force_constant_N_per_m": 159, "ligand's_intrinsic_charge_e": -0.27, "ligand's_Bader_charge_e": -0.4, "electronic_energy_to_part_the_unrelaxed_fragments_kJ_per_mol": 245, "their_relaxation_afterwards_kJ_per_mol": {"the rest": -2, "the ligand": -1}}, "ceilings_on_the_rate": {"method": "A rough ceiling, as no path was searched: the equilibrium constant, times the rate at which the two products would rejoin if every collision of hard spheres 5 Å across did so, and at most kT/h. A barrier to rejoining, a change of spin or the need to line up makes the real rate lower, perhaps by powers of ten. It's the forward rate alone, in the high-pressure limit, so a small molecule at a reactor's pressure can be far slower, and a surface far faster. The rates aren't checked against measurements, and an error of 10 kJ/mol changes one 8-fold at 300 °C. The methods share their entropies, whose error can be tenfold too, and isn't in the spread.", "200 °C": {"log10_of_the_rate_per_s": {"ωB97M-V": -5.9, "PBE0-D3(BJ)": -6.3, "r²SCAN-D4": -5.5, "ωB97M(2)": -6.5, "CCSD(T)": -6.2}, "spread_across_methods_in_powers_of_ten": 1.0, "in_ωB97M-V": {"set_by": "the products' parting", "ΔH_kJ_per_mol": 219, "log10_of_the_prefactor_of_exp(−ΔH/RT)_per_s": 18.2}}, "300 °C": {"log10_of_the_rate_per_s": {"ωB97M-V": -1.7, "PBE0-D3(BJ)": -2.0, "r²SCAN-D4": -1.4, "ωB97M(2)": -2.2, "CCSD(T)": -1.9}, "spread_across_methods_in_powers_of_ten": 0.8, "in_ωB97M-V": {"set_by": "the products' parting", "ΔH_kJ_per_mol": 218, "log10_of_the_prefactor_of_exp(−ΔH/RT)_per_s": 18.2}}, "400 °C": {"log10_of_the_rate_per_s": {"ωB97M-V": 1.3, "PBE0-D3(BJ)": 1.0, "r²SCAN-D4": 1.5, "ωB97M(2)": 0.8, "CCSD(T)": 1.1}, "spread_across_methods_in_powers_of_ten": 0.7, "in_ωB97M-V": {"set_by": "the products' parting", "ΔH_kJ_per_mol": 217, "log10_of_the_prefactor_of_exp(−ΔH/RT)_per_s": 18.1}}}, "species": [{"species": "BiMe2(SMe)", "name": "(methanethiolato)dimethylbismuth", "formula": "C3H9BiS", "spin": "singlet", "starts_relaxed": {"by the learned potential": 24, "by DFT, until clearly higher": 2}, "in_PBE0-D3(BJ)": {"bonds_to_the_centre": [{"ligand": "Me", "count": 2, "distances_Å": {"Bi–C": 2.25}, "bond_order": 0.94, "relaxed_force_constant_N_per_m": 180, "ligand's_intrinsic_charge_e": -0.24}, {"ligand": "SMe", "count": 1, "distances_Å": {"Bi–S": 2.518}, "bond_order": 0.93, "relaxed_force_constant_N_per_m": 159, "ligand's_intrinsic_charge_e": -0.27}], "angles_degrees": {"C–Bi–C": [93], "C–Bi–S": [96]}, "centre's_charge_e": {"intrinsic": 0.74, "Bader": 1.01}, "dipole_moment_D": 2.19, "highest_filled_level_eV": -6.34, "orbital_gap_eV": 5.59, "zero_point_energy_kJ_per_mol": 290.1, "entropy_at_298_K_J_per_mol_K": 415, "strongest_harmonic_infrared_bands_[cm⁻¹,km/mol]": [[314, 22], [477, 38], [741, 22], [962, 24], [3061, 48]], "atoms_Å": "Bi 0.000 0.000 0.000; C -0.642 -1.200 1.791; H 0.145 -1.193 2.543; H -0.851 -2.220 1.476; H -1.544 -0.749 2.204; C 1.024 1.558 1.261; H 0.275 2.268 1.612; H 1.762 2.074 0.649; H 1.506 1.086 2.114; C 2.875 -1.520 1.094; S 2.065 -1.346 -0.515; H 2.249 -2.062 1.801; H 3.153 -0.552 1.509; H 3.784 -2.097 0.924"}}, {"species": "BiMe2", "name": "dimethylbismuth", "formula": "C2H6Bi", "spin": "doublet", "⟨S²⟩_in_ωB97M-V": 0.753, "starts_relaxed": {"by the learned potential": 16, "by DFT, until clearly higher": 1}, "in_PBE0-D3(BJ)": {"bonds_to_the_centre": [{"ligand": "Me", "count": 2, "distances_Å": {"Bi–C": 2.253}, "bond_order": 0.97, "relaxed_force_constant_N_per_m": 180, "ligand's_intrinsic_charge_e": -0.23}], "angles_degrees": {"C–Bi–C": [92]}, "centre's_charge_e": {"intrinsic": 0.46, "Bader": 0.62}, "centre's_intrinsic_spin_population": 1.03, "dipole_moment_D": 0.12, "highest_filled_level_eV": -5.34, "orbital_gap_eV": 3.03, "zero_point_energy_kJ_per_mol": 186.1, "entropy_at_298_K_J_per_mol_K": 333, "strongest_harmonic_infrared_bands_[cm⁻¹,km/mol]": [[478, 44], [803, 18], [1453, 11], [3060, 27], [3169, 14]], "atoms_Å": "Bi 0.000 0.000 0.000; C 0.480 -0.952 -1.985; H -0.381 -0.852 -2.646; H 0.712 -2.006 -1.841; H 1.336 -0.442 -2.425; C -0.292 2.024 -0.948; H -1.078 1.960 -1.699; H 0.639 2.332 -1.423; H -0.571 2.747 -0.183"}}, {"species": "SMe", "name": "methanethiyl radical", "formula": "CH3S", "smiles": "C[S]", "spin": "doublet", "⟨S²⟩_in_ωB97M-V": 0.753}], "run_times": ["search over shapes, conformers and spins, with the learned potential OrbMol-v2, 3 runs (5 to 14 atoms): 11 to 85 s each on 4 vCPUs (AMD EPYC, Intel Xeon).", "PBE0-D3(BJ) relaxations and vibrations, in the DFT code (14 atoms): 215 s on 8 vCPUs (AMD EPYC).", "single points in four functionals, with PBE0's charges and bond orders, in the DFT code (14 atoms): 125 s on 8 vCPUs (AMD EPYC).", "PBE0-D3(BJ) relaxations and vibrations, in the DFT code, 2 runs (5 to 9 atoms): 32 to 160 s each on 4 vCPUs (AMD EPYC).", "single points in four functionals, with PBE0's charges and bond orders, in the DFT code, 2 runs (5 to 9 atoms): 24 to 63 s each on 4 vCPUs (AMD EPYC).", "PBE0 single points without and with spin–orbit coupling, in the DFT code, 3 runs (5 to 14 atoms): 8 to 11 s each on 4 vCPUs (AMD EPYC).", "CCSD(T) in a triple-zeta basis, and MP2 in a quadruple-zeta one, in the DFT code, 2 runs (9 to 14 atoms): 61 to 113 s each on 16 vCPUs (AMD EPYC).", "CCSD(T) in a triple-zeta basis, and MP2 in a quadruple-zeta one, in the DFT code (5 atoms): 15 s on 4 vCPUs (AMD EPYC).", "PBE0-D3(BJ) single points of the two unrelaxed fragments, in the DFT code (9 atoms): 7 s on 4 vCPUs (AMD EPYC)."]}